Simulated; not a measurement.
{"formula": "RbEuP4O12", "space_group": "P2_1/c", "property": "effective masses", "method": {"name": "r²SCAN without spin–orbit coupling or phonons, as the bare bands' conductivity masses, averaged over each edge's carriers at 300 K", "program": "The DFT code and BoltzTraP2 26.3.1"}, "notes": ["A carrier's mass is the harmonic mean over directions.", "The distance to the next band is the least at one k-point, among the states within 0.1 eV of the edge.", "A density-of-states mass is that of one band with both spins which would hold as many carriers.", "Spin–orbit coupling on its heavy atoms can change the masses markedly.", "The moments are held in their order, which a real crystal may have lost at 300 K. Another order, even of nearly the same energy, can halve or double a heavy mass.", "Values are capped at 50 mₑ. A heavier mass is only rough, and the interpolation's noise can make it far too light.", "Coordinates of k are in the reciprocal axes of the conventional cell.", "The remaining notes are on the crystal's structure and ground state.", "r²SCAN puts Eu's filled 4f levels too high, which narrows the gap of a compound of divalent Eu or closes it, and its volume can be 5% too small. It also binds trivalent Eu too weakly, by about 0.6 eV for each Eu atom beyond its usual error, in our test against measurement.", "Beside the open 4f shell of trivalent Ce, Eu or Yb, the gap in r²SCAN usually opens at the 4f levels, and was 4 to 8 times too narrow in our tests on five oxides.", "r²SCAN can choose the wrong magnetic order, or give one to a crystal that really has none."], "caution": "Some of these results are doubtful; see the notes after them.", "values": {"electron_mass_mₑ": "over 50", "electron_masses_by_direction_mₑ": {"along b": "over 50", "at 10° from a": "over 50", "at 10° from the normal to the ab plane": "over 50"}, "electron_density_of_states_mass_mₑ": 18, "effective_density_of_conduction_states_at_300_K_per_cm3": 1.9e+21, "conduction_bottom_at": "zone-boundary point k = (0.5, 0, 0)", "distance_to_the_next_conduction_band_of_its_spin_eV": 0.0, "distance_to_the_conduction_bottom_of_the_other_spin_eV": 3.79, "hole_mass_mₑ": 37, "hole_masses_by_direction_mₑ": {"at 3° from a": 25, "along b": 34, "at 3° from the normal to the ab plane": "over 50"}, "hole_density_of_states_mass_mₑ": 9.9, "effective_density_of_valence_states_at_300_K_per_cm3": 7.9e+20, "valence_top_at": "Γ", "distance_to_the_next_valence_band_of_its_spin_eV": 0.0, "distance_to_the_valence_top_of_the_other_spin_eV": 0.2}, "structure": {"cell": {"a": 10.435, "b": 8.991, "c": 12.853, "beta": 124.84}, "sites": [["Rb", "4e", 0.241, 0.0654, 0.044], ["Eu", "4e", 0.316, 0.7264, 0.8156], ["P", "4e", 0.0241, 0.0261, 0.275], ["P", "4e", 0.1983, 0.6054, 0.0212], ["P", "4e", 0.3212, 0.1726, 0.362], ["P", "4e", 0.3843, 0.0943, 0.7397], ["O", "4e", 0.0389, 0.546, 0.8963], ["O", "4e", 0.0676, 0.5838, 0.713], ["O", "4e", 0.1333, 0.5948, 0.3053], ["O", "4e", 0.1531, 0.1562, 0.3385], ["O", "4e", 0.1625, 0.7084, 0.0922], ["O", "4e", 0.2628, 0.0508, 0.5946], ["O", "4e", 0.2749, 0.2081, 0.7522], ["O", "4e", 0.3017, 0.6586, 0.9841], ["O", "4e", 0.3656, 0.0326, 0.3282], ["O", "4e", 0.422, 0.5373, 0.3229], ["O", "4e", 0.4248, 0.2427, 0.4886], ["O", "4e", 0.4837, 0.6788, 0.7455]], "relaxed_in": "r²SCAN", "starting_structure": "a calculated one from the Materials Project"}, "ground_state": {"method": "r²SCAN", "program": "dft", "energy_above_hull_meV_per_atom": 0, "magnetic_order": "ferromagnetic", "kind_of_order_is_decided_in_this_method": false}, "notes_on_the_results": {"notes": ["Electrons, whose edge lies at the zone-boundary point k = (0.5, 0, 0): 140 mₑ along b, 400 at 10° from a and 1100 at 10° from the normal to the ab plane, with a harmonic mean of 280. Their density-of-states mass, that of one band with both spins which would hold as many carriers as all their valleys do, is 17.7 mₑ. At the edge's own wavevector, the next band of its spin lies 0.01 eV higher. Among the states within 0.1 eV of the edge, that vertical distance falls to zero. The other spin's edge lies about 3.79 eV higher.", "Holes, whose edge lies at Γ: 24.8 mₑ at 3° from a, 34.2 along b and 80 at 3° from the normal to the ab plane, with a harmonic mean of 36.5. Their density-of-states mass, that of one band with both spins which would hold as many carriers as all their valleys do, is 9.93 mₑ. At the edge's own wavevector, the next band of its spin lies 0.03 eV lower. Among the states within 0.1 eV of the edge, that vertical distance falls to zero. The other spin's edge lies about 0.20 eV lower.", "The gap of these bands, 0.77 eV, is well under HSE06's, 3.72, so their edges may be other states than the real ones, or have other shapes.", "The remaining notes are on the crystal's structure and ground state.", "Its Eu has a moment of about 6 μB, which marks it as trivalent, or nearly so. The real trivalent ion has no moment in its ground state, since its orbital moment, which is left out here, cancels its spin. r²SCAN also puts its one empty majority-spin 4f level at or just above the Fermi level, which closes any real gap or makes it far too narrow.", "The magnetic order is undecided, since the lowest states are too close to rank with confidence."], "on_the_method": {"known_error": "We have no test on magnets or on bands as narrow as its electrons' and holes', whose masses depend strongly on the functional, and whose real carriers often hop as small polarons."}}, "run_times": {"this_property": ["r²SCAN single point with band energies, 6 runs (72 atoms, 48 k-points, spin-polarised): from 1.8 min (bands at 22 k-points) to 6.4 min (bands at 160 k-points) on 16 vCPUs (AMD EPYC), summing to 29 min.", "BoltzTraP2, band interpolation and Boltzmann transport (72 atoms, 34 bands, 83 irreducible k-points): 5 s on 4 vCPUs (Intel Xeon).", "Together these used 7.8 vCPU-hours."]}}